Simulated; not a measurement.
{"formula": "Ca2LaCu2GaO7", "space_group": "Ima2", "property": "a calculation that gave no result", "of": {"calculation": "magnetocrystalline anisotropy", "settings": {"functional": "r2SCAN", "self-consistent": false}}, "method": {"name": "magnetocrystalline anisotropy, for the crystal as relaxed in r²SCAN+U (U = 3 eV on Cu)", "program": "dft"}, "notes": ["The remaining notes are on the crystal's structure and ground state.", "In our tests on ten oxides and oxychlorides of divalent Cu, the gap in r²SCAN with a U missed measured ones by 0.4 eV on average, and was from 1.0 too narrow to 0.4 too wide.", "r²SCAN+U can choose the wrong magnetic order, or give one to a crystal that really has none."], "structure": {"cell": {"a": 22.052, "b": 5.575, "c": 5.425}, "sites": [["Ca", "8c", 0.1545, 0.0392, 0], ["La", "4a", 0, 0, 0.0233], ["Cu", "8c", 0.0831, 0.5036, 0.022], ["Ga", "4b", 0.25, 0.5724, 0.9831], ["O", "4b", 0.25, 0.6191, 0.6341], ["O", "8c", 0.0707, 0.2423, 0.268], ["O", "8c", 0.0752, 0.7423, 0.2807], ["O", "8c", 0.1798, 0.07, 0.5754]], "relaxed_in": "r²SCAN+U (U = 3 eV on Cu)", "starting_structure": "a calculated one from the Alexandria database"}, "ground_state": {"method": "r²SCAN+U", "program": "dft", "energy_above_hull_meV_per_atom": 48, "magnetic_order": "antiferromagnetic"}, "notes_on_the_results": {"notes": ["The anisotropy is not settled, since the spins' response to spin–orbit coupling could not be solved in second variation. Self-consistent runs, which don't need that response, weren't made.", "The remaining notes are on the crystal's structure and ground state.", "Another structure of this formula, one from the Materials Project in space group P1, lies 8 meV per atom below the crystal."]}, "run_times": {"this_calculation": ["r²SCAN single point with force-theorem magnetic anisotropy, stopped by an error (26 atoms, 25 k-points, spin-polarised): 59 s on 16 vCPUs (AMD EPYC).", "r²SCAN single point (26 atoms, 25 k-points, spin-polarised): 3.1 min on 4 vCPUs (Intel Xeon).", "r²SCAN single point (26 atoms, 64 k-points, spin-polarised): 1.9 min on 16 vCPUs (Intel Xeon).", "pymatgen, Ewald sums of magnetic dipoles: 2 s on 4 vCPUs (AMD EPYC).", "Together these used 59 vCPU-minutes."]}}